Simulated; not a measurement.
{"formula": "YFeO3", "space_group": "Pnma", "property": "the optical frequencies, with the atoms that move in each", "method": {"name": "lattice dynamics at Γ, starting from the crystal as relaxed in HSE06", "program": "our DFT code", "run_in": "HSE06", "as_run": ["Our DFT code calculated the vibrations at Γ by perturbation theory in HSE06, for the relaxed crystal, in its magnetic order. The force constants come from a coarser k-mesh than usual, on which soft polar vibrations come out too soft."], "in_general": "The harmonic frequencies at the zone centre of the primitive cell are calculated in the ground state's own method and magnetic order, for a metal or an insulator. They leave out the longitudinal shift, anharmonicity and the rest of the zone, so they can't show that a crystal is stable. Against 15 or more crystals' measurements, r²SCAN's and HSE06's highest frequency was typically 2 or 3% off, more if soft. Our DFT code gives the force constants, or VASP the forces on displaced atoms, from which our own scripts take them. The scripts impose the crystal's symmetry and the acoustic sum rule, and find the modes."}, "notes": ["Our DFT code calculated the vibrations at Γ by perturbation theory in HSE06, for the relaxed crystal, in its magnetic order. The force constants come from a coarser k-mesh than usual, on which soft polar vibrations come out too soft."], "structure": {"cell": {"a": 5.582, "b": 7.609, "c": 5.273}, "sites": [["Y", "4c", 0.0684, 0.25, 0.4812], ["Fe", "4a", 0, 0, 0], ["O", "4c", 0.4587, 0.25, 0.6125], ["O", "8d", 0.1957, 0.5581, 0.6935]], "relaxed_in": "HSE06", "starting_structure": "a measured one from the Crystallography Open Database"}, "values": {"lowest_optical_vibration_at_Γ_in_cm⁻¹": 97, "highest_vibration_at_Γ_without_the_longitudinal_shift_in_cm⁻¹": 666}, "notes_on_the_results": {"notes": ["Optical vibrations at Γ in cm⁻¹, each with the element that has the largest share of its kinetic energy: 97 (64% Y), 124 (67% Y), 138 (64% Y), 146 (95% Y), 151 (96% Y), 155 (89% Y), 157 (58% O), 169 (54% Fe), 169 (73% Fe), 174 (73% Y), 174 (66% Y), 195 (45% Y), 202 (90% Fe), 214 (95% Y), 214 (63% Fe), 235 (58% O), 238 (55% O), 249 (66% Fe), 261 (76% Fe), 263 (79% O), 273 (73% O), 290 (67% Fe), 308 (67% O), 311 (75% Fe), 314 (45% Fe), 314 (95% O), 315 (85% Fe), 326 (89% O), 342 (99% O), 343 (92% O), 343 (85% O), 357 (80% O), 357 (93% O), 357 (41% O), 360 (97% O), 368 (60% Fe), 408 (80% O), 413 (99% O), 416 (100% O), 420 (99% O), 428 (97% O), 433 (82% O), 472 (100% O), 476 (96% O), 490 (98% O), 496 (99% O), 497 (100% O), 514 (98% O), 522 (98% O), 526 (98% O), 526 (98% O), 548 (100% O), 548 (83% O), 556 (97% O), 623 (95% O), 642 (100% O), 666 (100% O). In a polar crystal these are the transverse frequencies.", "Each element's frequency in cm⁻¹, if one of its atoms moved in every primitive cell, all in step, with the other atoms held, as a root mean square over sites and directions: Y 196, Fe 267 and O 430. The root mean square of all the frequencies at Γ, with the three acoustic ones as zero, is 364 cm⁻¹."]}, "run_times": {"this_calculation": ["Our DFT code, HSE06 DFPT Γ-point phonons with their ground state (20 atoms, 24 k-points, spin-polarised): 30 min on 32 vCPUs (AMD EPYC)."]}}